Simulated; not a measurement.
{"formula": "Li3AuS2", "space_group": "Ibam", "property": "lattice thermal conductivity", "of": {"temperature_K": 600}, "method": {"name": "the phonons' Boltzmann equation with three-phonon, four-phonon and isotope scattering, and wave-like tunnelling between branches, on forces from r²SCAN", "program": "The DFT code, phono3py 4.13 and FourPhonon 1.3, with our own scripts for the force constants", "known_error": "In our tests near 300 K, some in PBEsol, crystals that were too anharmonic for this method or had imaginary modes came out at 0.3 to 4 times the measured value."}, "notes": ["Wavevectors q are in the reciprocal axes of the conventional cell. After ≡ comes the shortest equivalent one.", "The values leave out spin–orbit coupling.", "The remaining notes are on the crystal's structure and ground state.", "The gap in r²SCAN is typically 20 to 30% too narrow, by our tests.", "With spin–orbit coupling a gap in r²SCAN is usually too narrow, so it needn't be nearer the real one than the gap without."], "caution": "Some of these results are doubtful; see the notes after them.", "values": {"conductivity_W_per_m_K": null}, "structure": {"cell": {"a": 5.786, "b": 11.268, "c": 6.295}, "sites": [["Li", "4a", 0, 0, 0.25], ["Li", "8g", 0, 0.2723, 0.25], ["Au", "4d", 0.5, 0, 0], ["S", "8j", 0.2069, 0.1411, 0]], "relaxed_in": "r²SCAN", "starting_structure": "a measured one from the Crystallography Open Database"}, "ground_state": {"method": "r²SCAN", "program": "dft", "energy_above_hull_meV_per_atom": 0, "magnetic_order": "none"}, "notes_on_the_results": {"notes": ["The conductivity isn't settled, since in displacements as large as thermal motion's at 600 K the cubic forces are 36.1% of the harmonic ones, and we trust force constants of the lattice at rest only up to 30%. The fitted force constants give no imaginary phonon.", "Its phonons' widths are on average 8.5% of their frequencies, where we trust this perturbation theory only up to 8%. Without four-phonon scattering, whose calculated rates are unsure once they are so high, the mean width would be 4.9%. The solution itself came to 1.55 W/(m K), as a mean over directions. That and the figures below may be far off, and count as no values. In our tests, crystals that were too anharmonic mostly came out at 0.4 to 0.9 times their measured conductivities, but CuI at 4 times. The force constants were fitted to the forces in 118 randomly displaced supercells, with Born charges found by perturbation theory with r²SCAN.", "By direction, the solution came to 1.51 W/(m K) along a, 1.41 along b and 1.73 along c.", "The heat capacity is 2.34 MJ/(m³ K). In displacements as large as classical thermal motion's, the cubic forces are 36% of the harmonic ones. The strongest bonds set that figure, which says little of a loosely held atom. Over all the modes, most of which carry little heat, the phonons' widths are on average 8.5% of their frequencies, and would be 4.9% without four-phonon scattering. Four-phonon collisions make 19% of the scattering of those that carry the heat.", "Half of the heat is carried by phonons below 32 cm⁻¹, and nine tenths below 174, in a spectrum that reaches 441. Half is carried by free paths of over 23 nm, in modes that hold 0.53% of the heat capacity. Half is carried by phonons that are faster than 1.9 km/s, and half by those that live longer than 12 ps. These medians follow whichever modes still carry the heat, so more scattering can raise them.", "By frequency, in steps of 50 cm⁻¹ from zero, the shares of the heat are 73, 3, 10, 6, 1 and 2%, with 3% above 300. By branch, counted from the lowest at each wavevector, the first 6 carry 29, 25, 20, 1, 0 and 0%, and the other 30 together 24%.", "These are the 8 modes with the largest shares of the heat on this mesh of 810 wavevectors, each with its number of equivalent wavevectors, its frequency, speed and lifetime, and their joint share: branch 1 at q = (1/9, 0, 1/9), ×4, 18 cm⁻¹, 2.0 km/s, 69 ps, 3.5%; branch 3 at q = (0, 0, 1/9), ×2, 22 cm⁻¹, 3.3 km/s, 43 ps, 3.5%; branch 1 at q = (0, 1/5, 1/9), ×4, 17 cm⁻¹, 1.9 km/s, 70 ps, 3.3%; branch 3 at q = (0, 1/5, 0), ×2, 22 cm⁻¹, 3.5 km/s, 33 ps, 2.9%; branch 3 at q = (1/9, 0, 0), ×2, 23 cm⁻¹, 3.4 km/s, 31 ps, 2.9%; branch 2 at q = (1/9, 1/5, 1/9), ×8, 23 cm⁻¹, 1.9 km/s, 29 ps, 2.5%; branch 3 at q = (1/9, 1/5, 0), ×4, 34 cm⁻¹, 3.0 km/s, 15 ps, 1.8%; branch 1 at q = (1/9, 1/5, 1/9), ×8, 19 cm⁻¹, 1.8 km/s, 23 ps, 1.7%. The modes nearest Γ also stand for the longer waves that the mesh misses, so their shares, and those of the lowest frequencies, depend on the mesh. The four-phonon rates are sampled at random, so the lifetime and share of a mode that is scattered mostly that way can be far off.", "It would be 26% higher without four-phonon scattering, the same with one isotope of each element, and the same by relaxation times, which treat every collision as resisting the flow. Tunnelling between modes gives 21% of it, or 0.33 W/(m K), which is left out of the shares of the heat above. Our own correction for the longest sound waves, which phono3py's mesh samples poorly, gives 12% of the conductivity. In grains of 100 nm, whose walls scatter every phonon, it is 1.23 W/(m K), or 79% as much. That includes 0.33 W/(m K) of tunnelling, which was calculated again with the walls' scattering added to the modes' widths. Of the heat in those grains, tunnelling aside, half is carried below 39 cm⁻¹ and nine tenths below 194, and the lowest three branches carry 65%. With tunnelling, the conductivity within such a grain is 1.20 W/(m K) along a, 1.10 along b and 1.39 along c. Tunnelling isn't calculated again for the mean values without four-phonon scattering and with one isotope of each element, but is held at 0.33 W/(m K).", "By the fitted force constants, the lowest optical mode at Γ is 62 cm⁻¹, moving the atoms mostly along b, with 92% of its kinetic energy on Au; and the lowest mode of the waves that double the cell, at the zone-boundary point q = (0, 0, 1) ≡ (0, 1, 0), is 45 cm⁻¹, moving the atoms mostly along c, with 98% of its kinetic energy on Au. A mode can be low because its atoms are heavy, so these shares needn't show which atom is held most loosely.", "At 600 K its phonons are strongly damped. Heat then also shifts their frequencies, which is left out, and can change the value by a third or more.", "A separate calculation of its harmonic spectrum, by frozen waves, found no imaginary mode at its own wavevectors.", "The remaining notes are on the crystal's structure and ground state.", "Learned potentials relaxed some other structures of this formula and put them higher, and DFT didn't calculate them, so one may still be lower."]}, "run_times": {"this_property": ["Drawing of randomly displaced supercells: 2 s on 4 vCPUs (AMD EPYC).", "r²SCAN single point, 98 runs: from 6 s (48 atoms, 2×2×2 k-mesh) to 17 s (60 atoms, 12 k-points) on 16 vCPUs, summing to 15 min.", "r²SCAN single point, 24 runs (36 atoms): from 14 s (9 k-points) to 20 s (12 k-points) on 4 vCPUs, summing to 7.0 min.", "r²SCAN DFPT permittivity and Born charges with their ground state (12 atoms, 75 k-points, further k-points of its own for the field's response): 19 s on 16 vCPUs (AMD EPYC).", "phono3py and FourPhonon, phonon Boltzmann transport with three-phonon scattering and randomly sampled four-phonon processes, after a fit of force constants to given forces (12 atoms, 810 three-phonon q-points): 4.5 min on 16 vCPUs (AMD EPYC).", "Together these used 5.8 vCPU-hours."]}}